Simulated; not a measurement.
{"series": "dissociative adsorption, as the site changes (reaction: H₂S(g) → SH* + H*; crystal: GaAs; face: (110); cover of the other sites: none)", "what_changes": "the site", "about": "These values are gathered from the members' own records, and the series may have further members that aren't given here. A pair of members is compared in the methods that have both. The methods disagree on it if two put it in opposite orders, each by more than any stated margin, and it's otherwise too close to tell if one is within that margin. Signs are counted likewise. A percentage is null where the mean size is within the margin. Agreement between methods doesn't show that they're right.", "quantities": [{"quantity": "the barrier from the lowest earlier minimum on the surface to the saddle, in eV", "methods_and_checks": ["Plane-wave PAW DFT on slabs in the DFT code, with no zero-point terms. A learned potential proposed the structures, r²SCAN+rVV10 converged them, and any other method is a single point on those. This sort of step missed our check against measurements. Against 3 measured activation energies of hydrides' and HCl's sticking on Si(001) and Ge(001), with zero-point terms added and the lowest of our mechanisms for each, r²SCAN+rVV10 was off by 0.33 eV on average (98% of their mean size), and too low in each. On the same structures the error was 0.26 eV (77%) in HSE06-D3(BJ), 0.21 eV (62%) in rev-vdW-DF2, 0.19 eV (57%) in RPBE. An apparent activation energy of sticking is only a rough measure of the saddle's energy from the gas. RPBE has no dispersion term, so can put a state that dispersion binds, as it does a large adsorbed molecule, far too high. The methods' agreement is therefore also counted without it."], "members": [{"member": "at two bonded surface atoms (bare Ga and bare As)", "r²SCAN+rVV10": 0.98, "HSE06-D3(BJ)": 1.05, "rev-vdW-DF2": 0.98, "RPBE": 0.95, "ωB97M-V": 1.18}, {"member": "at two top atoms that face each other across a trough (bare Ga and bare As)", "r²SCAN+rVV10": 0.31, "HSE06-D3(BJ)": 0.36, "rev-vdW-DF2": 0.3, "RPBE": 0.31, "ωB97M-V": 0.52}], "agreement": {"margin": 0.03, "all methods but RPBE": {"on_each_member's_sign": {"agree": 2, "disagree": 0}, "on_each_pair's_order": {"agree": 1, "disagree": 0}}, "all methods": {"on_each_member's_sign": {"agree": 2, "disagree": 0}, "on_each_pair's_order": {"agree": 1, "disagree": 0}}, "HSE06-D3(BJ) against r²SCAN+rVV10": {"on_each_member's_sign": {"agree": 2, "disagree": 0}, "on_each_pair's_order": {"agree": 1, "disagree": 0}, "mean_difference": 0.06, "mean_absolute_difference_as_percent_of_the_mean_size": 9.3, "mean_absolute_difference_in_changes_between_members_as_percent_of_their_mean_size": 3.0}, "rev-vdW-DF2 against r²SCAN+rVV10": {"on_each_member's_sign": {"agree": 2, "disagree": 0}, "on_each_pair's_order": {"agree": 1, "disagree": 0}, "mean_difference": -0.005, "mean_absolute_difference_as_percent_of_the_mean_size": 0.8, "mean_absolute_difference_in_changes_between_members_as_percent_of_their_mean_size": 1.5}, "ωB97M-V against r²SCAN+rVV10": {"on_each_member's_sign": {"agree": 2, "disagree": 0}, "on_each_pair's_order": {"agree": 1, "disagree": 0}, "mean_difference": 0.205, "mean_absolute_difference_as_percent_of_the_mean_size": 31.8, "mean_absolute_difference_in_changes_between_members_as_percent_of_their_mean_size": 1.5}, "RPBE against r²SCAN+rVV10": {"on_each_member's_sign": {"agree": 2, "disagree": 0}, "on_each_pair's_order": {"agree": 1, "disagree": 0}, "mean_difference": -0.015, "mean_absolute_difference_as_percent_of_the_mean_size": 2.3, "mean_absolute_difference_in_changes_between_members_as_percent_of_their_mean_size": 4.5}}}, {"quantity": "the largest rise on the whole way from the reactants to the products, any desorption included, in eV", "methods_and_checks": ["Plane-wave PAW DFT on slabs in the DFT code, with no zero-point terms. A learned potential proposed the structures, r²SCAN+rVV10 converged them, and any other method is a single point on those. This sort of step missed our check against measurements. Against 3 measured activation energies of hydrides' and HCl's sticking on Si(001) and Ge(001), with zero-point terms added and the lowest of our mechanisms for each, r²SCAN+rVV10 was off by 0.33 eV on average (98% of their mean size), and too low in each. On the same structures the error was 0.26 eV (77%) in HSE06-D3(BJ), 0.21 eV (62%) in rev-vdW-DF2, 0.19 eV (57%) in RPBE. An apparent activation energy of sticking is only a rough measure of the saddle's energy from the gas. RPBE has no dispersion term, so can put a state that dispersion binds, as it does a large adsorbed molecule, far too high. The methods' agreement is therefore also counted without it."], "members": [{"member": "at two bonded surface atoms (bare Ga and bare As)", "r²SCAN+rVV10": 0.98, "HSE06-D3(BJ)": 1.05, "rev-vdW-DF2": 0.98, "RPBE": 0.95, "ωB97M-V": 1.18}, {"member": "at two top atoms that face each other across a trough (bare Ga and bare As)", "r²SCAN+rVV10": 0.31, "HSE06-D3(BJ)": 0.36, "rev-vdW-DF2": 0.3, "RPBE": 0.31, "ωB97M-V": 0.52}], "agreement": {"margin": 0.03, "all methods but RPBE": {"on_each_member's_sign": {"agree": 2, "disagree": 0}, "on_each_pair's_order": {"agree": 1, "disagree": 0}}, "all methods": {"on_each_member's_sign": {"agree": 2, "disagree": 0}, "on_each_pair's_order": {"agree": 1, "disagree": 0}}, "HSE06-D3(BJ) against r²SCAN+rVV10": {"on_each_member's_sign": {"agree": 2, "disagree": 0}, "on_each_pair's_order": {"agree": 1, "disagree": 0}, "mean_difference": 0.06, "mean_absolute_difference_as_percent_of_the_mean_size": 9.3, "mean_absolute_difference_in_changes_between_members_as_percent_of_their_mean_size": 3.0}, "rev-vdW-DF2 against r²SCAN+rVV10": {"on_each_member's_sign": {"agree": 2, "disagree": 0}, "on_each_pair's_order": {"agree": 1, "disagree": 0}, "mean_difference": -0.005, "mean_absolute_difference_as_percent_of_the_mean_size": 0.8, "mean_absolute_difference_in_changes_between_members_as_percent_of_their_mean_size": 1.5}, "ωB97M-V against r²SCAN+rVV10": {"on_each_member's_sign": {"agree": 2, "disagree": 0}, "on_each_pair's_order": {"agree": 1, "disagree": 0}, "mean_difference": 0.205, "mean_absolute_difference_as_percent_of_the_mean_size": 31.8, "mean_absolute_difference_in_changes_between_members_as_percent_of_their_mean_size": 1.5}, "RPBE against r²SCAN+rVV10": {"on_each_member's_sign": {"agree": 2, "disagree": 0}, "on_each_pair's_order": {"agree": 1, "disagree": 0}, "mean_difference": -0.015, "mean_absolute_difference_as_percent_of_the_mean_size": 2.3, "mean_absolute_difference_in_changes_between_members_as_percent_of_their_mean_size": 4.5}}}, {"quantity": "the saddle's energy from the gas, in eV", "methods_and_checks": ["Plane-wave PAW DFT on slabs in the DFT code, with no zero-point terms. A learned potential proposed the structures, r²SCAN+rVV10 converged them, and any other method is a single point on those. This sort of step missed our check against measurements. Against 3 measured activation energies of hydrides' and HCl's sticking on Si(001) and Ge(001), with zero-point terms added and the lowest of our mechanisms for each, r²SCAN+rVV10 was off by 0.33 eV on average (98% of their mean size), and too low in each. On the same structures the error was 0.26 eV (77%) in HSE06-D3(BJ), 0.21 eV (62%) in rev-vdW-DF2, 0.19 eV (57%) in RPBE. An apparent activation energy of sticking is only a rough measure of the saddle's energy from the gas. RPBE has no dispersion term, so can put a state that dispersion binds, as it does a large adsorbed molecule, far too high. The methods' agreement is therefore also counted without it."], "members": [{"member": "at two bonded surface atoms (bare Ga and bare As)", "r²SCAN+rVV10": 0.12, "HSE06-D3(BJ)": 0.09, "rev-vdW-DF2": 0.24, "RPBE": 0.71, "ωB97M-V": 0.42}, {"member": "at two top atoms that face each other across a trough (bare Ga and bare As)", "r²SCAN+rVV10": -0.55, "HSE06-D3(BJ)": -0.6, "rev-vdW-DF2": -0.44, "RPBE": 0.06, "ωB97M-V": -0.23}], "agreement": {"margin": 0.03, "all methods but RPBE": {"on_each_member's_sign": {"agree": 2, "disagree": 0}, "on_each_pair's_order": {"agree": 1, "disagree": 0}}, "all methods": {"on_each_member's_sign": {"agree": 1, "disagree": 1}, "on_each_pair's_order": {"agree": 1, "disagree": 0}}, "HSE06-D3(BJ) against r²SCAN+rVV10": {"on_each_member's_sign": {"agree": 2, "disagree": 0}, "on_each_pair's_order": {"agree": 1, "disagree": 0}, "mean_difference": -0.04, "mean_absolute_difference_as_percent_of_the_mean_size": 11.9, "mean_absolute_difference_in_changes_between_members_as_percent_of_their_mean_size": 3.0}, "rev-vdW-DF2 against r²SCAN+rVV10": {"on_each_member's_sign": {"agree": 2, "disagree": 0}, "on_each_pair's_order": {"agree": 1, "disagree": 0}, "mean_difference": 0.115, "mean_absolute_difference_as_percent_of_the_mean_size": 34.3, "mean_absolute_difference_in_changes_between_members_as_percent_of_their_mean_size": 1.5}, "ωB97M-V against r²SCAN+rVV10": {"on_each_member's_sign": {"agree": 2, "disagree": 0}, "on_each_pair's_order": {"agree": 1, "disagree": 0}, "mean_difference": 0.31, "mean_absolute_difference_as_percent_of_the_mean_size": 92.5, "mean_absolute_difference_in_changes_between_members_as_percent_of_their_mean_size": 3.0}, "RPBE against r²SCAN+rVV10": {"on_each_member's_sign": {"agree": 1, "disagree": 1}, "on_each_pair's_order": {"agree": 1, "disagree": 0}, "mean_difference": 0.6, "mean_absolute_difference_as_percent_of_the_mean_size": 179.1, "mean_absolute_difference_in_changes_between_members_as_percent_of_their_mean_size": 3.0}}}, {"quantity": "the adsorption energy, in eV", "methods_and_checks": ["Plane-wave PAW DFT on slabs in the DFT code, with no zero-point terms. A learned potential proposed the structures, r²SCAN+rVV10 converged them, and any other method is a single point on those. This sort of step missed our check against measurements. Against 3 measured activation energies of hydrides' and HCl's sticking on Si(001) and Ge(001), with zero-point terms added and the lowest of our mechanisms for each, r²SCAN+rVV10 was off by 0.33 eV on average (98% of their mean size), and too low in each. On the same structures the error was 0.26 eV (77%) in HSE06-D3(BJ), 0.21 eV (62%) in rev-vdW-DF2, 0.19 eV (57%) in RPBE. An apparent activation energy of sticking is only a rough measure of the saddle's energy from the gas. RPBE has no dispersion term, so can put a state that dispersion binds, as it does a large adsorbed molecule, far too high. The methods' agreement is therefore also counted without it."], "members": [{"member": "at two bonded surface atoms (bare Ga and bare As)", "r²SCAN+rVV10": -0.86, "HSE06-D3(BJ)": -0.96, "rev-vdW-DF2": -0.74, "RPBE": -0.24, "ωB97M-V": -0.76}, {"member": "at two top atoms that face each other across a trough (bare Ga and bare As)", "r²SCAN+rVV10": -0.86, "HSE06-D3(BJ)": -0.96, "rev-vdW-DF2": -0.74, "RPBE": -0.24, "ωB97M-V": -0.76}], "agreement": {"margin": 0.03, "all methods but RPBE": {"on_each_member's_sign": {"agree": 2, "disagree": 0}, "on_each_pair's_order": {"agree": 0, "disagree": 0, "too_close_to_tell": 1}}, "all methods": {"on_each_member's_sign": {"agree": 2, "disagree": 0}, "on_each_pair's_order": {"agree": 0, "disagree": 0, "too_close_to_tell": 1}}, "HSE06-D3(BJ) against r²SCAN+rVV10": {"on_each_member's_sign": {"agree": 2, "disagree": 0}, "on_each_pair's_order": {"agree": 0, "disagree": 0, "too_close_to_tell": 1}, "mean_difference": -0.1, "mean_absolute_difference_as_percent_of_the_mean_size": 11.6, "mean_absolute_difference_in_changes_between_members_as_percent_of_their_mean_size": null}, "rev-vdW-DF2 against r²SCAN+rVV10": {"on_each_member's_sign": {"agree": 2, "disagree": 0}, "on_each_pair's_order": {"agree": 0, "disagree": 0, "too_close_to_tell": 1}, "mean_difference": 0.12, "mean_absolute_difference_as_percent_of_the_mean_size": 14.0, "mean_absolute_difference_in_changes_between_members_as_percent_of_their_mean_size": null}, "ωB97M-V against r²SCAN+rVV10": {"on_each_member's_sign": {"agree": 2, "disagree": 0}, "on_each_pair's_order": {"agree": 0, "disagree": 0, "too_close_to_tell": 1}, "mean_difference": 0.1, "mean_absolute_difference_as_percent_of_the_mean_size": 11.6, "mean_absolute_difference_in_changes_between_members_as_percent_of_their_mean_size": null}, "RPBE against r²SCAN+rVV10": {"on_each_member's_sign": {"agree": 2, "disagree": 0}, "on_each_pair's_order": {"agree": 0, "disagree": 0, "too_close_to_tell": 1}, "mean_difference": 0.62, "mean_absolute_difference_as_percent_of_the_mean_size": 72.1, "mean_absolute_difference_in_changes_between_members_as_percent_of_their_mean_size": null}}}, {"quantity": "the reaction energy, in eV", "methods_and_checks": ["Plane-wave PAW DFT on slabs in the DFT code, with no zero-point terms. A learned potential proposed the structures, r²SCAN+rVV10 converged them, and any other method is a single point on those. This sort of step missed our check against measurements. Against 3 measured activation energies of hydrides' and HCl's sticking on Si(001) and Ge(001), with zero-point terms added and the lowest of our mechanisms for each, r²SCAN+rVV10 was off by 0.33 eV on average (98% of their mean size), and too low in each. On the same structures the error was 0.26 eV (77%) in HSE06-D3(BJ), 0.21 eV (62%) in rev-vdW-DF2, 0.19 eV (57%) in RPBE. An apparent activation energy of sticking is only a rough measure of the saddle's energy from the gas. RPBE has no dispersion term, so can put a state that dispersion binds, as it does a large adsorbed molecule, far too high. The methods' agreement is therefore also counted without it."], "members": [{"member": "at two bonded surface atoms (bare Ga and bare As)", "r²SCAN+rVV10": -0.95, "HSE06-D3(BJ)": -1.05, "rev-vdW-DF2": -0.77, "RPBE": -0.32, "ωB97M-V": -0.94}, {"member": "at two top atoms that face each other across a trough (bare Ga and bare As)", "r²SCAN+rVV10": -0.68, "HSE06-D3(BJ)": -0.76, "rev-vdW-DF2": -0.54, "RPBE": -0.07, "ωB97M-V": -0.62}], "agreement": {"margin": 0.03, "all methods but RPBE": {"on_each_member's_sign": {"agree": 2, "disagree": 0}, "on_each_pair's_order": {"agree": 1, "disagree": 0}}, "all methods": {"on_each_member's_sign": {"agree": 2, "disagree": 0}, "on_each_pair's_order": {"agree": 1, "disagree": 0}}, "HSE06-D3(BJ) against r²SCAN+rVV10": {"on_each_member's_sign": {"agree": 2, "disagree": 0}, "on_each_pair's_order": {"agree": 1, "disagree": 0}, "mean_difference": -0.09, "mean_absolute_difference_as_percent_of_the_mean_size": 11.0, "mean_absolute_difference_in_changes_between_members_as_percent_of_their_mean_size": 7.4}, "rev-vdW-DF2 against r²SCAN+rVV10": {"on_each_member's_sign": {"agree": 2, "disagree": 0}, "on_each_pair's_order": {"agree": 1, "disagree": 0}, "mean_difference": 0.16, "mean_absolute_difference_as_percent_of_the_mean_size": 19.6, "mean_absolute_difference_in_changes_between_members_as_percent_of_their_mean_size": 14.8}, "ωB97M-V against r²SCAN+rVV10": {"on_each_member's_sign": {"agree": 2, "disagree": 0}, "on_each_pair's_order": {"agree": 1, "disagree": 0}, "mean_difference": 0.035, "mean_absolute_difference_as_percent_of_the_mean_size": 4.3, "mean_absolute_difference_in_changes_between_members_as_percent_of_their_mean_size": 18.5}, "RPBE against r²SCAN+rVV10": {"on_each_member's_sign": {"agree": 2, "disagree": 0}, "on_each_pair's_order": {"agree": 1, "disagree": 0}, "mean_difference": 0.62, "mean_absolute_difference_as_percent_of_the_mean_size": 76.1, "mean_absolute_difference_in_changes_between_members_as_percent_of_their_mean_size": 7.4}}}]}